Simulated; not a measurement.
{"material": "amorphous La₄₃Ga₃₇Nb₂₀ oxide", "nominal_atomic_percent": {"Ga": 13.7, "La": 15.93, "Nb": 7.41, "O": 62.96}, "how_its_cells_were_made": "The learned potential PET-MAD-S 1.6 cooled 6 melts of about 101 atoms (starting temperature 3500 to 4100 K) at 78 to 89 K/ps, with its pressure corrected to DFT's, to 45% of their starting temperature, and then to 300 K in a few ps. VASP, in r²SCAN+rVV10 without spin, then relaxed each glass's atoms and volume at 0 K. Springs kept the hot anions from pairing. So fast a quench leaves more disorder than a real glass has, and the composition may really crystallise or unmix.", "cells": 6, "density": {"method": "The volume that VASP's r²SCAN+rVV10 gave after the learned potential's quench.", "known_error": "It was 4% from the measured density (root mean square) in 45 oxide glasses and dense films.", "g_per_cm3": 5.57}, "thermal_conductivity": {"method": "Calculated by the harmonic theory of Allen and Feldman, in r²SCAN+rVV10 without spin, by our plane-wave PAW DFT code. That relaxed each cell's atoms again at its volume, to 0.003 eV/Å, and found its force constants by perturbation theory, at 500 eV and Γ. They were interpolated to 4×4×4 wavevectors, with the long-ranged forces of the Born charges. A mode's diffusivity sums its couplings to the others by the heat flux, and we gave that sum's delta function a Gaussian's standard deviation of 0.91 to 1 meV, which is four spacings of the lower half of the modes. The modes have Bose–Einstein statistics, and the structure is frozen at every temperature. Anharmonicity, the long free paths of sound waves, any electrons' heat and a film's interfaces are left out.", "known_error": "It usually reads low, and it failed its check on films. For about 55 bulk oxide glasses at room temperature, it gave a median 0.8 of the measured value, and 0.65 to 1.1 for eight in ten. About a quarter of those were measured as diffusivities, which we multiplied by our own heat capacities. For 19 oxide and nitride films the median was 0.8 too, but that range was 0.5 to 1.6, and it predicted the changes between one laboratory's films no better than assuming none. In–Zn and In–Ga–Zn oxides read 0.45 to 0.75, and no oxide of Hf or Zr could be checked. Other temperatures are nearly unchecked, and the cold values can be much lower still, as Si₃N₄'s was at 100 K.", "numerical_tests": "In tests on three to fourteen oxide cells each, other k-points, a higher cutoff or HSE06 moved the value at 300 K by under 2%. Twice the atoms moved Al₂O₃'s by 2%, and SiO₂'s by −1 ± 8%. VASP's force constants, with our own sum, agreed within 3% in two cells.", "cautions": ["Some of these results are doubtful; see the notes after them."], "at_300_k_w_per_m_k": 0.709, "its_standard_error_over_the_cells": 0.01, "by_cell_at_300_k_w_per_m_k": {"1": 0.671, "2": 0.711, "3": 0.725, "4": 0.761, "5": 0.704, "6": 0.68}, "thermal_diffusivity_at_300_k_mm2_per_s": 0.317, "by_temperature_w_per_m_k": {"100 K": 0.399, "150 K": 0.523, "200 K": 0.608, "250 K": 0.667, "300 K": 0.709, "400 K": 0.76, "500 K": 0.788, "600 K": 0.805}, "notes_on_the_results": {"cautions": ["In cell 2, some interpolated modes away from Γ are imaginary, and are left out."]}}, "minimum_thermal_conductivity": {"method": "Cahill and Pohl's formula, for comparison, with the speeds of sound from Voigt's averages of VASP's r²SCAN+rVV10 elastic constants. For those a learned potential proposed how the ions follow a strain.", "known_error": "For about 75 oxides and nitrides, the value at 300 K was a median 1.0 times the measured one, and 0.7 to 1.6 for eight in ten. Such cells' Young's moduli average about a fifth under the measured ones, so the speeds are probably a tenth low.", "longitudinal_and_transverse_speeds_km_per_s": [4.75, 2.35], "at_300_k_w_per_m_k": 0.81, "at_high_temperature_w_per_m_k": 0.89}, "thermodynamics": {"method": "Our harmonic sums over the same r²SCAN+rVV10 modes of our DFT code, at constant volume.", "known_error": "They weren't checked against measurements. They leave out anharmonicity, expansion, the glass transition and the configurational entropy.", "heat_capacity_j_per_g_k": {"100 K": 0.187, "150 K": 0.268, "200 K": 0.327, "250 K": 0.371, "300 K": 0.402, "400 K": 0.442, "500 K": 0.464, "600 K": 0.478}, "vibrational_entropy_at_300_k_j_per_k_and_mole_of_atoms": 22.4, "zero_point_energy_mev_per_atom": 62.5}, "vibrations": {"method": "Our sums over the same harmonic r²SCAN+rVV10 modes and Allen–Feldman diffusivities of our DFT code, with the cells pooled. A participation ratio is 1 where all atoms share a mode's energy equally.", "known_error": "They weren't checked against measurements. In four cells of various glasses, VASP's wavenumbers agreed within about 5 cm⁻¹ (root mean square). So small a cell describes the lowest band poorly, and overstates a localised mode's participation ratio.", "columns": ["per cent of the modes", "their mean diffusivity in mm²/s", "per cent of the conductivity at 300 K", "their mean participation ratio at Γ", "per cent of the infrared intensity at Γ, by the Born charges of every cell"], "by_wavenumber_per_cm": {"0 to 50": [2.6, 0.74, 7.8, 0.21, 0.3], "50 to 100": [9.5, 0.485, 18.3, 0.26, 1.4], "100 to 150": [11.2, 0.384, 16.8, 0.34, 3.3], "150 to 200": [10.5, 0.308, 12.3, 0.42, 5.4], "200 to 250": [9.6, 0.256, 9.0, 0.42, 7.1], "250 to 300": [8.4, 0.235, 6.9, 0.38, 9.6], "300 to 350": [7.9, 0.257, 6.7, 0.35, 11.4], "350 to 400": [6.6, 0.265, 5.4, 0.31, 10.1], "400 to 450": [4.8, 0.273, 3.8, 0.25, 7.2], "450 to 500": [4.7, 0.243, 3.1, 0.22, 6.8], "500 to 550": [4.2, 0.22, 2.3, 0.19, 7.5], "550 to 600": [4.2, 0.22, 2.1, 0.19, 9.0], "600 to 650": [4.4, 0.248, 2.2, 0.22, 7.9], "650 to 700": [3.7, 0.248, 1.6, 0.19, 5.1], "700 to 750": [3.3, 0.195, 1.0, 0.16, 3.6], "750 to 800": [2.7, 0.127, 0.5, 0.08, 2.4], "800 to 850": [1.2, 0.065, 0.1, 0.05, 1.1], "850 to 900": [0.4, 0.052, 0.0, 0.04, 0.5], "900 to 950": [0.2, 0.038, 0.0, 0.03, 0.3]}}, "dielectric_response": {"method": "Perturbation theory in r²SCAN+rVV10 by our DFT code, on a shifted 2×2×2 mesh, with the ions' part from the harmonic modes at Γ. One soft mode can dominate that part in a cell, so these are medians over every cell.", "known_error": "These weren't themselves checked against measurements. In 356 oxide cells both constants were a median 2% above those of a method in VASP, whose static constant erred by about 25% against measured oxides. That one was 1.6 to 1.8 times too high for five of nine films with much La or Zr, and only 0.4 to 0.6 of the four highest measured constants, those of Nb₂O₅, SrTa₂O₆, LaLuO₃ and a bismuth borate.", "electronic_dielectric_constant": 3.99, "static_dielectric_constant": 19.4, "mean_born_charges_e": {"Ga": 2.93, "La": 4.18, "Nb": 5.36, "O": -2.32}}, "run_times": ["r²SCAN+rVV10 relaxation, perturbation theory with a field and Allen–Feldman sums in our DFT code, 6 runs (97 to 103 atoms): 641 to 717 s each on 16 vCPUs (AMD EPYC)."]}